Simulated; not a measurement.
{"formula": "K2ThMo3O12", "space_group": "C2/c", "property": "orbital make-up of the electronic states", "method": {"name": "r²SCAN, with Löwdin's projections of the states", "program": "our DFT code", "known_error": "In our tests on 61 crystals, our DFT code and VASP agreed within 0.05 eV on a centre and 1 point on a share nine times in ten, but another choice of orbitals often changes a share by 10 to 60% of itself, and typically moves a centre by 0.1 eV, or by 0.3 for an early metal's d and 0.7 for a metal's p."}, "notes": ["Our DFT code projects the states on free atoms' orbitals, made orthogonal by Löwdin's method, and our own script averages over energy, so counts and shares are approximate.", "A shell's centre is the mean energy of the middle 80% of its filled states, over all its element's atoms, and its marks are the means around their 10% and 90% points. Its count includes its share of the bonds, so a formally empty shell has one too.", "What a shell has below the lowest energy that is counted, as in the 2s bands of N, O and F, is left out, so its count can be short.", "Energies are from the valence-band top, and states are counted down to −12 eV, or −17 for K 3p. A shell may have gaps between its marks, so its centre is a mean and needn't be a level. Weight in a distant band can pull a mark far out, and the centre too.", "The shares of the highest filled and the lowest empty state are means over any states that are degenerate with them. Those within 0.3 eV can differ, since a flatter band nearby can outweigh that state.", "In reality the 5f states of Th are much changed by spin–orbit coupling and by correlation, which are left out, so their figures are only a rough guide.", "The rest of the states lies in shells that aren't named, such as most elements' outer s, or in no orbital, as between the atoms. Most metals' empty p shells aren't projected on, so their neighbours' counts and shares take in part of that weight.", "The d shell of Th is wide enough to take in part of the neighbours' states, so its weight in the filled states can be too high.", "The f shell of Th is empty in the free atom, so its count is mixed in from other states, and its weight in the filled states depends much on the projection.", "r²SCAN puts the empty f levels of Th too low, so their share of the lowest empty states can be too high.", "These states are calculated without spin–orbit coupling, which would split Th 5f and Th 6d.", "The remaining notes are on the crystal's structure and ground state.", "In a wide-gap oxide of Ti, V, Nb, Ta, Mo or W, the gap in r²SCAN is typically 0 to 15% below the measured edge of absorption, by our tests."], "values": {"filled_shells": {"K 3p": {"electrons_per_atom": 6.0, "centre_eV": -11.25, "lower_mark_eV": -11.3, "upper_mark_eV": -11.2}, "Th 6d": {"electrons_per_atom": 1.3, "centre_eV": -3.65, "lower_mark_eV": -5.1, "upper_mark_eV": -1.6}, "Th 5f": {"electrons_per_atom": 0.6, "centre_eV": -2.43, "lower_mark_eV": -4.3, "upper_mark_eV": -1.1}, "Mo 4d": {"electrons_per_atom": 3.4, "centre_eV": -4.17, "lower_mark_eV": -5.0, "upper_mark_eV": -2.9}, "O 2p": {"electrons_per_atom": 4.7, "centre_eV": -2.47, "lower_mark_eV": -4.6, "upper_mark_eV": -0.9}}, "shares_within_0.3_eV_of_the_valence_band_top_percent": {"O 2p": 96, "Mo 4d": 1, "the rest": 3}, "shares_within_0.3_eV_of_the_conduction_band_bottom_percent": {"Mo 4d": 57, "O 2p": 28, "Th 6d": 5, "Th 5f": 4, "the rest": 6}, "shares_of_the_highest_filled_state_percent": {"O 2p": 97, "Mo 4d": 1, "the rest": 2}, "shares_of_the_lowest_empty_state_percent": {"Mo 4d": 60, "O 2p": 22, "Th 6d": 11, "the rest": 6}}, "structure": {"cell": {"a": 18.284, "b": 12.028, "c": 5.408, "beta": 101.63}, "sites": [["K", "8f", 0.1842, 0.1132, 0.5095], ["Th", "4e", 0, 0.368, 0.25], ["Mo", "4e", 0, 0.0967, 0.25], ["Mo", "8f", 0.1504, 0.3956, 0.8705], ["O", "8f", 0.0449, 0.2044, 0.4642], ["O", "8f", 0.0697, 0.4543, 0.6318], ["O", "8f", 0.0689, 0.024, 0.1318], ["O", "8f", 0.1023, 0.3168, 0.0664], ["O", "8f", 0.204, 0.303, 0.7432], ["O", "8f", 0.2093, 0.4806, 0.089]], "relaxed_in": "r²SCAN", "starting_structure": "a calculated one from the Materials Project"}, "ground_state": {"method": "r²SCAN", "program": "our DFT code", "energy_above_hull_meV_per_atom": 55, "magnetic_order": "none"}, "notes_on_the_results": {"notes": ["The highest energy at which K 3p holds most of the states is −11.14 eV, and the next band begins 5.80 eV above that.", "The remaining notes are on the crystal's structure and ground state.", "The crystal lies 55 meV per atom above another structure of this formula, a measured one (COD 2020751) in space group C2/c too but with its atoms arranged differently."]}, "run_times": {"this_property": ["Our DFT code, r²SCAN single point with density of states (36 atoms, 45 k-points, 396-point k-mesh for the density of states): 64 s on 16 vCPUs (AMD EPYC)."]}}